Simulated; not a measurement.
{"formula": "MgSnP2O7", "space_group": "P-1", "property": "orbital make-up of the electronic states", "method": {"name": "r²SCAN, with Löwdin's projections of the states", "program": "our DFT code", "known_error": "In our tests on 61 crystals, our DFT code and VASP agreed within 0.05 eV on a centre and 1 point on a share nine times in ten, but another choice of orbitals often changes a share by 10 to 60% of itself, and typically moves a centre by 0.1 eV, or by 0.3 for an early metal's d and 0.7 for a metal's p."}, "notes": ["Our DFT code projects the states on free atoms' orbitals, made orthogonal by Löwdin's method, and our own script averages over energy, so counts and shares are approximate.", "A shell's centre is the mean energy of the middle 80% of its filled states, over all its element's atoms, and its marks are the means around their 10% and 90% points. Its count includes its share of the bonds, so a formally empty shell has one too.", "Energies are from the valence-band top, and states are counted down to −12 eV, or −17 for Sn 5s. A shell may have gaps between its marks, so its centre is a mean and needn't be a level. Weight in a distant band can pull a mark far out, and the centre too.", "The shares of the highest filled and the lowest empty state are means over any states that are degenerate with them. Those within 0.3 eV can differ, since a flatter band nearby can outweigh that state.", "The rest of the states lies in shells that aren't named, such as most elements' outer s, or in no orbital, as between the atoms. Most metals' empty p shells aren't projected on, so their neighbours' counts and shares take in part of that weight.", "These states are calculated without spin–orbit coupling, which would split Sn 5p.", "The remaining notes are on the crystal's structure and ground state.", "The gap in r²SCAN is typically 20 to 30% too narrow, by our tests."], "caution": "Some of these results are doubtful; see the notes after them.", "structure": {"cell": {"a": 6.602, "b": 6.859, "c": 7.032, "alpha": 76.25, "beta": 64.01, "gamma": 82.27}, "sites": [["Mg", "2i", 0.1799, 0.1733, 0.3979], ["Sn", "2i", 0.383, 0.2878, 0.7761], ["P", "2i", 0.1521, 0.6463, 0.1912], ["P", "2i", 0.2842, 0.8139, 0.7167], ["O", "2i", 0.0876, 0.3315, 0.6399], ["O", "2i", 0.1106, 0.9188, 0.6328], ["O", "2i", 0.1333, 0.7136, 0.9604], ["O", "2i", 0.2467, 0.4332, 0.1937], ["O", "2i", 0.2978, 0.7959, 0.1969], ["O", "2i", 0.4148, 0.6494, 0.5914], ["O", "2i", 0.4548, 0.9454, 0.7155]], "relaxed_in": "r²SCAN", "starting_structure": "a calculated one from the Materials Project"}, "values": {"filled_shells": {"Sn 5s": {"electrons_per_atom": 1.8, "centre_eV": -3.49, "lower_mark_eV": -8.6, "upper_mark_eV": -0.2}, "Sn 5p": {"electrons_per_atom": 1.0, "centre_eV": -4.52, "lower_mark_eV": -8.0, "upper_mark_eV": -0.5}, "P 3p": {"electrons_per_atom": 1.1, "centre_eV": -6.88, "lower_mark_eV": -10.6, "upper_mark_eV": -4.1}, "O 2p": {"electrons_per_atom": 5.1, "centre_eV": -4.51, "lower_mark_eV": -8.1, "upper_mark_eV": -2.2}}, "shares_within_0.3_eV_of_the_valence_band_top_percent": {"O 2p": 44, "Sn 5s": 41, "Sn 5p": 10, "P 3p": 1, "the rest": 4}, "shares_within_0.3_eV_of_the_conduction_band_bottom_percent": {"Sn 5p": 69, "O 2p": 8, "P 3p": 1, "Sn 5s": 1, "the rest": 21}, "shares_of_the_highest_filled_state_percent": {"O 2p": 47, "Sn 5s": 41, "Sn 5p": 9, "P 3p": 1, "the rest": 3}, "shares_of_the_lowest_empty_state_percent": {"Sn 5p": 75, "O 2p": 8, "P 3p": 1, "the rest": 17}}, "ground_state": {"method": "r²SCAN", "program": "our DFT code", "energy_above_hull_meV_per_atom": 67, "magnetic_order": "none"}, "notes_on_the_results": {"notes": ["What a shell has below the lowest energy that is counted, as in the 2s bands of N, O and F, is left out, so its count can be short. That limit may run through a band here, so the marks and centres of P 3p may depend on it.", "The remaining notes are on the crystal's structure and ground state.", "Another structure of this formula, one from the Materials Project in space group P2_1/c, lies 30 meV per atom below the crystal."]}, "run_times": {"this_property": ["Our DFT code, r²SCAN single point with density of states (22 atoms, 80 k-points, 810-point k-mesh for the density of states): 66 s on 16 vCPUs (AMD EPYC)."]}}